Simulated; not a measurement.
{"formula": "K2Ca2(CO3)3", "space_group": "R3", "property": "relaxed structure and formation energy", "method": {"name": "r²SCAN", "program": "dft", "known_error": "On oxides and halides in our tests, it missed measured formation enthalpies by 0.07 eV per atom and volumes by 1% on average. Its competing phases and elements may have used any of our builds. Put on one zero, their energies agreed within 0.13 meV per atom in nine of ten, but about one magnetic run in fifty ended in another state."}, "notes": ["A learned potential took the relaxation's first steps, and DFT finished it. No distortion of lower symmetry was looked for, except any that an order of spins or orbitals brings, so the crystal may be unstable against one.", "The hull is built from a list of measured and predicted phases of these elements, in the same method. Most of those were relaxed by a learned potential and then loosely by DFT, which in a few left the potential's cell as it was.", "A label such as K1 counts that element's sites, in the structure's order.", "The formation energy is relative to bcc K, fcc Ca, graphite and O₂ molecules.", "Our list of phases has no other structure of this formula, so none was compared.", "The gap in r²SCAN is typically 20 to 30% too narrow, by our tests."], "structure": {"cell": {"a": 13.024, "c": 8.598}, "sites": [["K", "3a", 0, 0, 0], ["K", "9b", 0.0175, 0.4361, 0.7522], ["Ca", "3a", 0, 0, 0.4236], ["Ca", "9b", 0.0603, 0.6033, 0.3038], ["C", "9b", 0.141, 0.668, 0.9262], ["C", "9b", 0.1945, 0.474, 0.4108], ["O", "9b", 0.0042, 0.7286, 0.1714], ["O", "9b", 0.0364, 0.2404, 0.7752], ["O", "9b", 0.0735, 0.8538, 0.3718], ["O", "9b", 0.1615, 0.0673, 0.6064], ["O", "9b", 0.1623, 0.0836, 0.2345], ["O", "9b", 0.2013, 0.7453, 0.515]], "relaxed_in": "r²SCAN", "before_relaxation": {"source": "a measured one from the Crystallography Open Database", "space_group": "R3", "cell": {"a": 13.01, "c": 8.615}, "sites": [["K", "3a", 0, 0, 0], ["K", "9b", 0.0207, 0.4373, 0.7552], ["Ca", "3a", 0, 0, 0.4267], ["Ca", "9b", 0.0587, 0.6016, 0.3037], ["C", "9b", 0.142, 0.6708, 0.9279], ["C", "9b", 0.1921, 0.4742, 0.4119], ["O", "9b", 0.001, 0.7269, 0.1743], ["O", "9b", 0.0374, 0.241, 0.7766], ["O", "9b", 0.0702, 0.8512, 0.3737], ["O", "9b", 0.1608, 0.0646, 0.6094], ["O", "9b", 0.1628, 0.0828, 0.2355], ["O", "9b", 0.2033, 0.7468, 0.5141]]}}, "values": {"formation_energy_eV_per_atom": -2.249, "energy_above_hull_meV_per_atom": 7, "cohesive_energy_eV_per_atom": 5.64, "band_gap_eV": 5.54, "gap_is_direct": true, "least_direct_gap_eV": 5.54, "density_g_per_cm3": 2.67, "volume_Å3_per_atom": 13.16, "magnetic_order": "none", "dimensions_of_bonding": 3, "is_polar": true, "nearest_neighbours_Å": {"C–O": 1.28, "Ca–O": 2.38, "K–O": 2.69}, "neighbours": {"K1": "6 O (3 at 2.72 and 3 at 2.73 Å) [distorted KO₆ trigonal prism; 3 more O at 3.50 Å]", "K2": "7 O at 2.69 to 3.04 Å and 1 C at 3.01 Å [1 more C at 3.13 Å]", "Ca1": "9 O (3 at 2.41, 3 at 2.45 and 3 at 2.56 Å)", "Ca2": "7 O at 2.38 to 2.59 Å [2 more O at 3.18 to 3.23 Å]", "C1": "3 O (1 at 1.28, 1 at 1.29 and 1 at 1.30 Å) and 1 K at 3.01 Å", "C2": "3 O (1 at 1.28 and 2 at 1.29 Å)", "O1, O3, O4 and O6": "1 C at 1.29 to 1.30 Å, 2 Ca at 2.38 to 2.59 Å and 1 K at 2.73 to 3.04 Å", "O2": "1 C at 1.28 Å, 1 Ca at 2.39 Å and 2 K at 2.69 and 2.80 Å", "O5": "1 C at 1.28 Å, 1 Ca at 2.45 Å and 3 K (1 at 2.72, 1 at 2.83 and 1 at 3.04 Å)"}, "shortest_distances_of_other_pairs_Å": {"K–K": 3.58, "K–Ca": 3.64, "Ca–Ca": 3.71}, "lowest_mixture_of_other_formulas": [{"formula": "K2Ca(CO3)2", "space_group": "R-3m", "share_of_atoms": 0.688, "formation_energy_eV_per_atom": -2.175, "structure_is_from": "the Materials Project"}, {"formula": "CaCO3", "space_group": "R-3c", "share_of_atoms": 0.312, "formation_energy_eV_per_atom": -2.433, "structure_is_from": "the Materials Project"}], "energy_above_that_mixture_meV_per_atom": 7}, "measured": ["Measured at 293 K: a = 13.010 Å and c = 8.615 Å (Acta Chemica Scandinavica, 1997; COD 1557152). The relaxed volume is the same. In the measured cell, the relaxed fractional coordinates put every atom within 0.04 Å of its measured place.", "Measured: volume 13.15 Å³/atom (293 K, diffraction)."], "notes_on_the_results": {"notes": ["Through its 9 O, Ca1 shares edges with 3 Ca and 3 C, and corners with 3 C. Through its 7 O, Ca2 shares edges with 3 Ca and 1 C, and corners with 5 C. Through its 3 O, each C shares an edge with 1 Ca, and corners with 3 Ca. That count leaves out K.", "The relaxed crystal is itself among the listed phases, one from the Materials Project, and the Materials Project or the COD lists a sample in its space group.", "No moments survive from a start with parallel spins.", "The band gap is direct, at Γ."]}, "run_times": {"relaxation_and_ground_state": ["The learned potential PET-MAD, first guess at the structure, which DFT may not use (32 atoms): 17 s on 4 vCPUs (AMD EPYC).", "r²SCAN single point, 2 runs (32 atoms): 13 s (3×3×3 k-mesh, spin-polarised) and 15 s (5×5×5 k-mesh) on 16 vCPUs (AMD EPYC).", "r²SCAN relaxation (32 atoms, 3×3×3 k-mesh, 5 steps): 15 s on 16 vCPUs (AMD EPYC).", "r²SCAN single point with band energies (32 atoms, 3×3×3 k-mesh, bands at 47 k-points): 25 s on 16 vCPUs (AMD EPYC).", "r²SCAN single point with band energies (32 atoms, 3×3×3 k-mesh, bands at 3 k-points): 17 s on 4 vCPUs (AMD EPYC).", "Together these used 20 vCPU-minutes."]}}